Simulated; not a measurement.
{"formula": "ScNpO3", "space_group": "Pnma", "property": "Bader charges", "method": {"name": "r²SCAN+U (U = 1 eV on Np), with Bader's analysis of the density", "program": "our DFT code", "known_error": "In our tests on over 100 crystals, our DFT code's and VASP's mean charges of an element differed by 0.01 e in the median, and by about 0.3 e at most, in perchlorates, where our DFT code's match a calculation with all the electrons."}, "notes": ["A Bader charge is not an oxidation state: in a salt it's usually smaller, and in an alloy it also counts how the atoms share the space.", "Our own script averages the atoms' charges, and gives any maximum of the density on a bond between two like atoms of a non-metal or metalloid to those atoms.", "The values leave out spin–orbit coupling.", "The remaining notes are on the crystal's structure and ground state.", "The ground state's moments on neptunium are the spins alone, without the orbital moments that spin–orbit coupling brings. The real moments on neptunium, and their order, may be quite different, or they may vanish.", "With spin–orbit coupling a gap in r²SCAN+U is usually too narrow, so it needn't be nearer the real one than the gap without.", "r²SCAN+U can choose the wrong magnetic order, or give one to a crystal that really has none."], "values": {"mean_charges_e": {"Sc": 2.06, "Np": 2.14, "O": -1.4}, "mean_basin_volumes_Å3": {"Sc": 8.1, "Np": 18.3, "O": 12.9}}, "structure": {"cell": {"a": 5.823, "b": 8.013, "c": 5.588}, "sites": [["Sc", "4a", 0, 0, 0], ["Np", "4c", 0.053, 0.25, 0.4891], ["O", "4c", 0.4642, 0.25, 0.6034], ["O", "8d", 0.1945, 0.5521, 0.6925]], "relaxed_in": "r²SCAN+U (U = 1 eV on Np)", "starting_structure": "a calculated one from the Open Quantum Materials Database"}, "ground_state": {"method": "r²SCAN+U", "program": "our DFT code", "energy_above_hull_meV_per_atom": 0, "magnetic_order": "antiferromagnetic"}, "run_times": {"this_property": ["Our DFT code, r²SCAN+U single point with Bader charges (20 atoms, 150 k-points, spin-polarised): 2.0 min on 16 vCPUs (Intel Xeon)."]}}